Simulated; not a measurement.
{"formula": "PtCOCl2", "space_group": "P4_2/m", "property": "Bader charges", "method": {"name": "r²SCAN+rVV10, with Bader's analysis of the density", "program": "our DFT code", "known_error": "In our tests on over 100 crystals, our DFT code's and VASP's mean charges of an element differed by 0.01 e in the median, and by about 0.3 e at most, in perchlorates, where our DFT code's match a calculation with all the electrons."}, "notes": ["A Bader charge is not an oxidation state: in a salt it's usually smaller, and in an alloy it also counts how the atoms share the space.", "Our own script averages the atoms' charges, and gives any maximum of the density on a bond between two like atoms of a non-metal or metalloid to those atoms.", "The values leave out spin–orbit coupling."], "caution": "The crystal's structure or ground state is in some doubt; see the notes after the results.", "structure": {"cell": {"a": 10.65, "c": 3.667}, "sites": [["Pt", "4j", 0.1151, 0.3815, 0], ["C", "4j", 0.1234, 0.2112, 0], ["O", "4j", 0.1304, 0.1044, 0], ["Cl", "4j", 0.1063, 0.6037, 0], ["Cl", "4j", 0.3278, 0.3893, 0]], "relaxed_in": "r²SCAN+rVV10", "starting_structure": "a calculated one from the Materials Cloud three-dimensional crystals database, as copied in the data set Massive Atomic Diversity"}, "values": {"mean_charges_e": {"Pt": 0.69, "C": 1.17, "O": -1.16, "Cl": -0.35}, "mean_basin_volumes_Å3": {"Pt": 21.2, "C": 9.3, "O": 19.1, "Cl": 27.2}}, "ground_state": {"method": "r²SCAN+rVV10", "program": "our DFT code", "energy_above_hull_meV_per_atom": 88, "magnetic_order": "none"}, "notes_on_the_results": {"notes": ["The remaining notes are on the crystal's structure and ground state.", "In our tests on crystals of molecules, so narrow a gap in r²SCAN+rVV10 was typically 25 to 40% narrower than HSE06's."]}, "run_times": {"this_property": ["Our DFT code, r²SCAN+rVV10 single point with Bader charges (20 atoms, 90 k-points): 6 s on 16 vCPUs (AMD EPYC)."]}}